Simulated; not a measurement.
{"formula": "MnRhIrGa", "space_group": "F-43m", "property": "Mössbauer parameters", "of": {"nucleus": "193Ir"}, "method": {"name": "r²SCAN", "program": "dft", "known_error": "These runs use the DFT code's usual PAW data, as the ground state did."}, "notes": ["The hyperfine field rests on the calculated magnetic order, leaves out its orbital and dipolar parts, which can be as large, and isn't given as a value. It has hardly been tested at this nucleus, and may be several times off.", "Spin–orbit coupling is left out, which can move the gradients at and beside Ir. In our tests it moved some heavy elements' by next to nothing, and Bi's in Bi₂Se₃ by over half.", "The gradients are those of the magnetic state, whose order, uneven filling of the orbitals or slight distortion can give a site a gradient or an asymmetry that the structure's symmetry forbids.", "The remaining notes are on the crystal's structure and ground state.", "r²SCAN can give a metal moments that are too large, or that the real one lacks, and can choose the wrong order."], "caution": "The crystal's structure or ground state is in some doubt; see the notes after the results.", "values": {"sites": {"Ir": {"isomer_shift_mm_per_s": -0.57, "quadrupole_splitting_mm_per_s": 0.18, "Vzz_1e21_V_per_m2": 1.16, "asymmetry": 0, "Vzz_axis": "along ⟨111⟩ (along its bonds to Ga and Mn)", "contact_hyperfine_field_T": null}}}, "structure": {"cell": {"a": 6.039}, "sites": [["Mn", "4a", 0, 0, 0], ["Rh", "4c", 0.25, 0.25, 0.25], ["Ir", "4d", 0.75, 0.75, 0.75], ["Ga", "4b", 0.5, 0.5, 0.5]], "relaxed_in": "r²SCAN", "starting_structure": "a calculated one from the Alexandria database"}, "ground_state": {"method": "r²SCAN", "program": "dft", "energy_above_hull_meV_per_atom": 17, "magnetic_order": "antiferromagnetic"}, "notes_on_the_results": {"notes": ["The parameters are for atoms at rest. Velocities are for the γ ray of 73 keV. The splitting has the sign of eQVzz, for the ground level's tabulated quadrupole moment Q of +751 mb (Stone, IAEA, INDC(NDS)-0833, 2021).", "At Ir the calculation gives a contact hyperfine field of size 24.8 T.", "By Löwdin's projections in the DFT code, Ir's d orbitals hold 8.18 electrons, and dxy + dx²−y² − (dxz + dyz)/2 − dz² is +0.02, with z along the axis of Vzz. These counts move charge from anions to cations, so they compare only between sites with like neighbours, and to about 0.03 electron. A positive imbalance makes Vzz more positive, but uneven p orbitals, which aren't counted, often outweigh it.", "The isomer shift is against Ir metal, from the density at the nucleus by a straight line that is fitted to the measured shifts of 7 sites. So few sites make the known error itself unsure, and five of them are complex ions, which we calculated in salts of our own choice.", "The structure's symmetry would allow no gradient at Ir, but the magnetic order, or a distortion too slight to be shown, breaks that symmetry.", "The remaining notes are on the crystal's structure and ground state.", "In its magnetic order, a distortion strains the crystal by up to 0.2% and shifts atoms by up to 0.01 Å, which is averaged out in the structure that is given."]}, "run_times": {"this_property": ["r²SCAN single point with electric field gradients (8 atoms, 4,000 k-points, spin-polarised): 53 s on 16 vCPUs (Intel Xeon).", "r²SCAN single point with electric field gradients on a coarser k-mesh as a check (8 atoms, 1,728 k-points, spin-polarised): 3.0 min on 4 vCPUs (Intel Xeon).", "r²SCAN single point (8 atoms, 2,048 k-points, spin-polarised): 46 s on 16 vCPUs (AMD EPYC).", "Together these used 38 vCPU-minutes."]}}